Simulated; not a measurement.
{"series": "Capture at the (+1/0) level of C_O in Hf₀.₅Zr₀.₅O₂ in hafnia's polar orthorhombic form, with Hf and Zr in alternate (001) planes, alone and with a neighbouring defect", "what_changes": "the neighbour", "about": "These values are gathered from the members' own records, and the series may have further members that aren't given here. A pair of members is compared in the methods that have both. The methods disagree on it if two put it in opposite orders, each by more than any stated margin, and it's otherwise too close to tell if one is within that margin. Signs are counted likewise. A percentage is null where the mean size is within the margin. Agreement between methods doesn't show that they're right.", "quantities": [{"quantity": "the level above the valence band, in eV", "methods_and_checks": ["DFT, in supercells of 120 to 224 sites, with the screened hybrid HSE06, r²SCAN with 1/ε∞ of exact exchange (DD-r²SCAN), the middle-range hybrid HISS and plain r²SCAN. Each has its own band edges and its own curves, along the line between the two charges' minima. A small v is a vacancy. HSE06's levels passed their lab check, missing 55 measured ones, mostly in Si, Ge and GaN, by 0.13 eV on average (10% of the gap), while HISS's and r²SCAN's failed it. HSE06's differences within a host missed by 0.14 eV, nearly their own mean size, its only three in oxides were about 0.4 eV too shallow, and no gate oxide or silicon nitride was checked."], "members": [{"member": "C_O", "note": "+1 is never the stable charge. 0 is never the stable charge. Its own record has further notes.", "HSE06": 3.01, "DD-r²SCAN": 3.44, "HISS": 3.68, "r²SCAN": 2.25}, {"member": "C_O–H_i", "note": "It lies on site 1 of O's 4 kinds (1 Hf and 2 Zr at a mean 2.11 Å in the crystal). 0 is never the stable charge. Its own record has further notes.", "HSE06": 3.3, "DD-r²SCAN": 3.47, "HISS": 3.84, "r²SCAN": 2.29}, {"member": "C_O–C_O", "note": "It lies on site 3 of O's 4 kinds (2 Hf and 2 Zr at a mean 2.19 Å in the crystal) and site 4 of O's 4 kinds (2 Hf and 2 Zr at a mean 2.19 Å in the crystal). +1 is never the stable charge.", "HSE06": 3.36, "DD-r²SCAN": 3.78, "HISS": 4.03, "r²SCAN": 2.61}, {"member": "C_O–N_O", "note": "It lies on site 3 of O's 4 kinds (2 Hf and 2 Zr at a mean 2.19 Å in the crystal) and site 4 of O's 4 kinds (2 Hf and 2 Zr at a mean 2.19 Å in the crystal).", "HSE06": 3.61, "DD-r²SCAN": 3.94, "HISS": 4.23, "r²SCAN": 2.79}, {"member": "C_O–Si_Hf", "note": "It lies on site 4 of O's 4 kinds (2 Hf and 2 Zr at a mean 2.19 Å in the crystal). 0 is never the stable charge. Its own record has further notes. In C_O–Si_Hf(+1), C has left its site.", "HSE06": 3.64, "DD-r²SCAN": 4.12, "HISS": 4.4, "r²SCAN": 2.84}, {"member": "C_O–Ti_Hf", "note": "It lies on site 2 of O's 4 kinds (2 Hf and 1 Zr at a mean 2.11 Å in the crystal). +1 is never the stable charge. 0 is never the stable charge.", "HSE06": 3.22, "DD-r²SCAN": 3.65, "HISS": 3.9, "r²SCAN": 2.44}, {"member": "C_O–Sr_Hf", "note": "It lies on site 1 of O's 4 kinds (1 Hf and 2 Zr at a mean 2.11 Å in the crystal). +1 is never the stable charge. Its own record has further notes. In C_O–Sr_Hf(+1), C has left its site. In C_O–Sr_Hf(0), C has left its site.", "HSE06": 2.95, "DD-r²SCAN": 3.35, "HISS": 3.56}, {"member": "C_O–Y_Hf", "note": "It lies on site 1 of O's 4 kinds (1 Hf and 2 Zr at a mean 2.11 Å in the crystal). 0 is never the stable charge. Its own record has further notes. In C_O–Y_Hf(+1), C has left its site.", "HSE06": 3.32, "DD-r²SCAN": 3.52, "HISS": 3.87, "r²SCAN": 2.39}, {"member": "C_O–La_Hf", "note": "0 is never the stable charge. Its own record has further notes.", "HSE06": 3.24, "DD-r²SCAN": 3.45, "HISS": 3.79, "r²SCAN": 2.28}, {"member": "C_O–La_Zr", "note": "Its own record has further notes.", "HSE06": 3.21, "DD-r²SCAN": 3.45, "HISS": 3.75, "r²SCAN": 2.29}, {"member": "C_O–W_Hf", "note": "It lies on site 2 of O's 4 kinds (2 Hf and 1 Zr at a mean 2.11 Å in the crystal). +1 is never the stable charge.", "HSE06": 2.12, "DD-r²SCAN": 2.49, "HISS": 2.68, "r²SCAN": 1.45}]}, {"quantity": "the mean of the two charges' relaxation energies, in eV", "methods_and_checks": ["DFT, in supercells of 120 to 224 sites, with the screened hybrid HSE06, r²SCAN with 1/ε∞ of exact exchange (DD-r²SCAN), the middle-range hybrid HISS and plain r²SCAN. Each has its own band edges and its own curves, along the line between the two charges' minima. A small v is a vacancy. These missed their lab check: 20 in HSE06, mostly in GaN, were too large by 0.17 eV on average (53% of their mean), as an offset and not a factor, though changes within a host were good to 28%."], "members": [{"member": "C_O", "note": "+1 is never the stable charge. 0 is never the stable charge. Its own record has further notes.", "HSE06": 1.08, "HISS": 1.16, "r²SCAN": 1.03}, {"member": "C_O–H_i", "note": "It lies on site 1 of O's 4 kinds (1 Hf and 2 Zr at a mean 2.11 Å in the crystal). 0 is never the stable charge. Its own record has further notes. HSE06's, DD-r²SCAN's, HISS's and r²SCAN's rest on an extended curve.", "HSE06": 2.9, "DD-r²SCAN": 2.86, "HISS": 3.21, "r²SCAN": 2.63}, {"member": "C_O–C_O", "note": "It lies on site 3 of O's 4 kinds (2 Hf and 2 Zr at a mean 2.19 Å in the crystal) and site 4 of O's 4 kinds (2 Hf and 2 Zr at a mean 2.19 Å in the crystal). +1 is never the stable charge.", "HISS": 1.04, "r²SCAN": 0.89}, {"member": "C_O–N_O", "note": "It lies on site 3 of O's 4 kinds (2 Hf and 2 Zr at a mean 2.19 Å in the crystal) and site 4 of O's 4 kinds (2 Hf and 2 Zr at a mean 2.19 Å in the crystal).", "HSE06": 1.19, "DD-r²SCAN": 1.24, "HISS": 1.31, "r²SCAN": 1.1}, {"member": "C_O–Si_Hf", "note": "It lies on site 4 of O's 4 kinds (2 Hf and 2 Zr at a mean 2.19 Å in the crystal). 0 is never the stable charge. Its own record has further notes. In C_O–Si_Hf(+1), C has left its site.", "HSE06": 1.19, "DD-r²SCAN": 1.24, "r²SCAN": 1.12}, {"member": "C_O–Ti_Hf", "note": "It lies on site 2 of O's 4 kinds (2 Hf and 1 Zr at a mean 2.11 Å in the crystal). +1 is never the stable charge. 0 is never the stable charge.", "HSE06": 1.14, "r²SCAN": 1.07}, {"member": "C_O–Sr_Hf", "note": "It lies on site 1 of O's 4 kinds (1 Hf and 2 Zr at a mean 2.11 Å in the crystal). +1 is never the stable charge. Its own record has further notes. In C_O–Sr_Hf(+1), C has left its site. In C_O–Sr_Hf(0), C has left its site.", "DD-r²SCAN": 1.12, "HISS": 1.19, "r²SCAN": 1.02}, {"member": "C_O–Y_Hf", "note": "It lies on site 1 of O's 4 kinds (1 Hf and 2 Zr at a mean 2.11 Å in the crystal). 0 is never the stable charge. Its own record has further notes. In C_O–Y_Hf(+1), C has left its site. HSE06's, DD-r²SCAN's, HISS's and r²SCAN's rest on an extended curve.", "HSE06": 2.45, "DD-r²SCAN": 2.57, "HISS": 2.69, "r²SCAN": 2.3}, {"member": "C_O–La_Hf", "note": "0 is never the stable charge. Its own record has further notes. HSE06's, DD-r²SCAN's, HISS's and r²SCAN's rest on an extended curve.", "HSE06": 2.3, "DD-r²SCAN": 2.42, "HISS": 2.56, "r²SCAN": 2.1}, {"member": "C_O–La_Zr", "note": "Its own record has further notes. HSE06's, DD-r²SCAN's, HISS's and r²SCAN's rest on an extended curve.", "HSE06": 2.2, "DD-r²SCAN": 2.3, "HISS": 2.43, "r²SCAN": 2.01}, {"member": "C_O–W_Hf", "note": "It lies on site 2 of O's 4 kinds (2 Hf and 1 Zr at a mean 2.11 Å in the crystal). +1 is never the stable charge.", "HSE06": 1.02, "DD-r²SCAN": 1.06, "HISS": 1.12, "r²SCAN": 0.94}]}, {"quantity": "the classical barrier to capturing an electron, in eV, where the level is in the gap and the curves give one under 2.5", "methods_and_checks": ["DFT, in supercells of 120 to 224 sites, with the screened hybrid HSE06, r²SCAN with 1/ε∞ of exact exchange (DD-r²SCAN), the middle-range hybrid HISS and plain r²SCAN. Each has its own band edges and its own curves, along the line between the two charges' minima. A small v is a vacancy. These missed their lab check: half of 16 in HSE06 were 0.12 to 2.3 eV where the measured activation energy is under 0.09, so a high one doesn't show that the real capture is slow."], "members": [{"member": "C_O", "note": "+1 is never the stable charge. 0 is never the stable charge. Its own record has further notes."}, {"member": "C_O–H_i", "note": "It lies on site 1 of O's 4 kinds (1 Hf and 2 Zr at a mean 2.11 Å in the crystal). 0 is never the stable charge. Its own record has further notes. HSE06's, DD-r²SCAN's, HISS's and r²SCAN's rest on an extended curve.", "DD-r²SCAN": 0.02}, {"member": "C_O–C_O", "note": "It lies on site 3 of O's 4 kinds (2 Hf and 2 Zr at a mean 2.19 Å in the crystal) and site 4 of O's 4 kinds (2 Hf and 2 Zr at a mean 2.19 Å in the crystal). +1 is never the stable charge."}, {"member": "C_O–N_O", "note": "It lies on site 3 of O's 4 kinds (2 Hf and 2 Zr at a mean 2.19 Å in the crystal) and site 4 of O's 4 kinds (2 Hf and 2 Zr at a mean 2.19 Å in the crystal). DD-r²SCAN's and HISS's rest on an extended curve."}, {"member": "C_O–Si_Hf", "note": "It lies on site 4 of O's 4 kinds (2 Hf and 2 Zr at a mean 2.19 Å in the crystal). 0 is never the stable charge. Its own record has further notes. In C_O–Si_Hf(+1), C has left its site."}, {"member": "C_O–Ti_Hf", "note": "It lies on site 2 of O's 4 kinds (2 Hf and 1 Zr at a mean 2.11 Å in the crystal). +1 is never the stable charge. 0 is never the stable charge."}, {"member": "C_O–Sr_Hf", "note": "It lies on site 1 of O's 4 kinds (1 Hf and 2 Zr at a mean 2.11 Å in the crystal). +1 is never the stable charge. Its own record has further notes. In C_O–Sr_Hf(+1), C has left its site. In C_O–Sr_Hf(0), C has left its site."}, {"member": "C_O–Y_Hf", "note": "It lies on site 1 of O's 4 kinds (1 Hf and 2 Zr at a mean 2.11 Å in the crystal). 0 is never the stable charge. Its own record has further notes. In C_O–Y_Hf(+1), C has left its site. HSE06's, DD-r²SCAN's, HISS's and r²SCAN's rest on an extended curve.", "DD-r²SCAN": 0.04}, {"member": "C_O–La_Hf", "note": "0 is never the stable charge. Its own record has further notes. HSE06's, DD-r²SCAN's, HISS's and r²SCAN's rest on an extended curve.", "HSE06": 0.07, "DD-r²SCAN": 0.02, "HISS": 0.07, "r²SCAN": 0.07}, {"member": "C_O–La_Zr", "note": "Its own record has further notes. HSE06's, DD-r²SCAN's, HISS's and r²SCAN's rest on an extended curve.", "HSE06": 0.03, "DD-r²SCAN": 0.0, "HISS": 0.03, "r²SCAN": 0.04}, {"member": "C_O–W_Hf", "note": "It lies on site 2 of O's 4 kinds (2 Hf and 1 Zr at a mean 2.11 Å in the crystal). +1 is never the stable charge."}]}, {"quantity": "the classical barrier to capturing a hole, in eV, where the level is in the gap and the curves give one under 2.5", "methods_and_checks": ["DFT, in supercells of 120 to 224 sites, with the screened hybrid HSE06, r²SCAN with 1/ε∞ of exact exchange (DD-r²SCAN), the middle-range hybrid HISS and plain r²SCAN. Each has its own band edges and its own curves, along the line between the two charges' minima. A small v is a vacancy. These missed their lab check: half of 16 in HSE06 were 0.12 to 2.3 eV where the measured activation energy is under 0.09, so a high one doesn't show that the real capture is slow."], "members": [{"member": "C_O", "note": "+1 is never the stable charge. 0 is never the stable charge. Its own record has further notes."}, {"member": "C_O–H_i", "note": "It lies on site 1 of O's 4 kinds (1 Hf and 2 Zr at a mean 2.11 Å in the crystal). 0 is never the stable charge. Its own record has further notes.", "r²SCAN": 0.01}, {"member": "C_O–C_O", "note": "It lies on site 3 of O's 4 kinds (2 Hf and 2 Zr at a mean 2.19 Å in the crystal) and site 4 of O's 4 kinds (2 Hf and 2 Zr at a mean 2.19 Å in the crystal). +1 is never the stable charge."}, {"member": "C_O–N_O", "note": "It lies on site 3 of O's 4 kinds (2 Hf and 2 Zr at a mean 2.19 Å in the crystal) and site 4 of O's 4 kinds (2 Hf and 2 Zr at a mean 2.19 Å in the crystal)."}, {"member": "C_O–Si_Hf", "note": "It lies on site 4 of O's 4 kinds (2 Hf and 2 Zr at a mean 2.19 Å in the crystal). 0 is never the stable charge. Its own record has further notes. In C_O–Si_Hf(+1), C has left its site."}, {"member": "C_O–Ti_Hf", "note": "It lies on site 2 of O's 4 kinds (2 Hf and 1 Zr at a mean 2.11 Å in the crystal). +1 is never the stable charge. 0 is never the stable charge."}, {"member": "C_O–Sr_Hf", "note": "It lies on site 1 of O's 4 kinds (1 Hf and 2 Zr at a mean 2.11 Å in the crystal). +1 is never the stable charge. Its own record has further notes. In C_O–Sr_Hf(+1), C has left its site. In C_O–Sr_Hf(0), C has left its site."}, {"member": "C_O–Y_Hf", "note": "It lies on site 1 of O's 4 kinds (1 Hf and 2 Zr at a mean 2.11 Å in the crystal). 0 is never the stable charge. Its own record has further notes. In C_O–Y_Hf(+1), C has left its site. HSE06's is not found, as the level stops moving."}, {"member": "C_O–La_Hf", "note": "0 is never the stable charge. Its own record has further notes. HSE06's is not found, as the level stops moving."}, {"member": "C_O–La_Zr", "note": "Its own record has further notes. HSE06's is not found, as the level stops moving."}, {"member": "C_O–W_Hf", "note": "It lies on site 2 of O's 4 kinds (2 Hf and 1 Zr at a mean 2.11 Å in the crystal). +1 is never the stable charge.", "r²SCAN": 0.09}]}]}